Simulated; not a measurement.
{"formula": "EuIrSi3", "space_group": "I4mm", "property": "Mössbauer parameters", "of": {"nucleus": "193Ir"}, "method": {"name": "r²SCAN", "program": "dft", "known_error": "These runs use the DFT code's usual PAW data, as the ground state did."}, "notes": ["The hyperfine field rests on the calculated magnetic order, leaves out its orbital and dipolar parts, which can be as large, and isn't given as a value. It has hardly been tested at this nucleus, and may be several times off.", "Spin–orbit coupling is left out, which can move the gradients at and beside Eu and Ir. In our tests it moved some heavy elements' by next to nothing, and Bi's in Bi₂Se₃ by over half.", "The gradients are those of the magnetic state, whose order, uneven filling of the orbitals or slight distortion can give a site a gradient or an asymmetry that the structure's symmetry forbids.", "The remaining notes are on the crystal's structure and ground state.", "r²SCAN puts Eu's filled 4f levels too high, which narrows the gap of a compound of divalent Eu or closes it, and its volume can be 5% too small. It also binds trivalent Eu too weakly, by about 0.6 eV for each Eu atom beyond its usual error, in our test against measurement.", "r²SCAN can choose the wrong magnetic order in a metal."], "structure": {"cell": {"a": 4.224, "c": 9.862}, "sites": [["Eu", "2a", 0, 0, 0], ["Ir", "2a", 0, 0, 0.3468], ["Si", "2a", 0, 0, 0.586], ["Si", "4b", 0, 0.5, 0.2379]], "relaxed_in": "r²SCAN", "starting_structure": "a calculated one from the Materials Project"}, "values": {"sites": {"Ir": {"isomer_shift_mm_per_s": 0.84, "quadrupole_splitting_mm_per_s": -1.27, "Vzz_1e21_V_per_m2": -8.21, "asymmetry": 0, "Vzz_axis": "along c (towards a neighbouring Si)", "contact_hyperfine_field_T": null}}}, "measured": ["The measured isomer shift of its Eu atoms is −7.92 ± 0.05 mm/s, against EuF₃, at 4.2 K, by Mössbauer spectroscopy, on a polycrystal (Maurya et al., arXiv:1502.00285, 2015)."], "ground_state": {"method": "r²SCAN", "program": "dft", "energy_above_hull_meV_per_atom": 0, "magnetic_order": "antiferromagnetic"}, "notes_on_the_results": {"notes": ["The parameters are for atoms at rest. Velocities are for the γ ray of 73 keV. The splitting has the sign of eQVzz, for the ground level's tabulated quadrupole moment Q of +751 mb (Stone, IAEA, INDC(NDS)-0833, 2021).", "At Ir the calculation gives a contact hyperfine field of size 10.8 T.", "By Löwdin's projections in the DFT code, Ir's d orbitals hold 8.12 electrons, and dxy + dx²−y² − (dxz + dyz)/2 − dz² is −0.04, with z along the axis of Vzz. These counts move charge from anions to cations, so they compare only between sites with like neighbours, and to about 0.03 electron. A positive imbalance makes Vzz more positive, but uneven p orbitals, which aren't counted, often outweigh it.", "The isomer shift is against Ir metal, from the density at the nucleus by a straight line that is fitted to the measured shifts of 7 sites. So few sites make the known error itself unsure, and five of them are complex ions, which we calculated in salts of our own choice.", "The remaining notes are on the crystal's structure and ground state.", "Spin–orbit coupling takes the ground state's density of states at the Fermi level from 0.45 to 0.57 per eV per atom."]}, "run_times": {"this_property": ["r²SCAN single point with electric field gradients (10 atoms, 2,250 k-points, spin-polarised): 11 min on 4 vCPUs (Intel Xeon).", "r²SCAN single point with electric field gradients on a coarser k-mesh as a check (10 atoms, 1,152 k-points, spin-polarised): 2.7 min on 4 vCPUs (Intel Xeon).", "r²SCAN single point (10 atoms, 486 k-points, spin-polarised): 56 s on 4 vCPUs (AMD EPYC).", "Together these used 57 vCPU-minutes."]}}